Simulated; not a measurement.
{"formula": "Mg2Si", "space_group": "P4/nmm", "property": "electric field gradients and quadrupole couplings", "method": {"name": "r²SCAN", "program": "dft", "known_error": "In our tests on 74 crystals, 83 quadrupole couplings of various elements lay typically 10% from the measured ones, and within 25% four times in five, though small ones can be far off."}, "notes": ["The gradients are for atoms at rest. Vzz is the tensor's principal value of largest size. A coupling is the size of eQVzz/h, for the isotope's tabulated quadrupole moment Q (Stone, IAEA, INDC(NDS)-0833, 2021). A site's number counts its element's sites in the structure's order."], "caution": "Some of these results are doubtful; see the notes after them.", "structure": {"origin_choice": 2, "cell": {"a": 4.171, "c": 6.874}, "sites": [["Mg", "2a", 0.75, 0.25, 0], ["Mg", "2c", 0.25, 0.25, 0.3582], ["Si", "2c", 0.25, 0.25, 0.7463]], "relaxed_in": "r²SCAN", "starting_structure": "a calculated one from the Materials Project"}, "values": {"sites": {"Mg1": {"Vzz_1e21_V_per_m2": -0.2, "asymmetry": 0.0, "Vzz_axis": "along c", "isotope": "25Mg", "quadrupole_coupling_size_MHz": 0.947, "highest_NQR_line_MHz": 0.284}, "Mg2": {"Vzz_1e21_V_per_m2": -1.01, "asymmetry": 0.0, "Vzz_axis": "along c (towards a neighbouring Si)", "isotope": "25Mg", "quadrupole_coupling_size_MHz": 4.85, "highest_NQR_line_MHz": 1.45}, "Si": {"Vzz_1e21_V_per_m2": -1.16, "asymmetry": 0.0}}}, "ground_state": {"method": "r²SCAN", "program": "dft", "energy_above_hull_meV_per_atom": 128, "magnetic_order": "none"}, "notes_on_the_results": {"notes": ["At Si, a coarser mesh of k-points may change the gradient by up to a quarter, or by 0.04 × 10²¹ V/m² where it is small.", "The remaining notes are on the crystal's structure and ground state.", "The crystal lies 128 meV per atom above another structure of this formula, a measured one (COD 1537740) in space group Fm-3m."]}, "run_times": {"this_property": ["r²SCAN single point with electric field gradients (6 atoms, 3,136 k-points): 6 s on 16 vCPUs (AMD EPYC).", "r²SCAN single point with electric field gradients (6 atoms, 1,536 k-points): 11 s on 4 vCPUs (AMD EPYC).", "Together these used 2.3 vCPU-minutes."]}}